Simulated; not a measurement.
{"material": "amorphous Al₀.₈Ta₀.₂O₁.₀₃N₀.₄₄ on 4H-SiC", "family": "amorphous insulators on GaN and silicon carbide", "design": {"channel": "4H-SiC", "host": "Al", "guest": "Ta", "share": 0.2, "nitrogen": 0.3}, "what": "one periodic stack of amorphous Al₀.₈Ta₀.₂O₁.₀₃N₀.₄₄ and 4H-SiC(0001), with two interfaces", "formula": "Al36Ta9C120H24N23O54Si120", "method": "Quenched from the melt with the learned potential PET-MAD, and partly relaxed in r²SCAN with the channel's inner planes held. The barriers use this stack's line-up, HSE06 edges for the channel, and dielectric-dependent PBE0 edges for the vibrating glass. The channel is two mirrored halves, whose backs are capped with hydrogen and face each other across a gap.", "check_against_measurements": {"summary": "Barriers for holes were compared with 18 photoemission values from three groups, mostly of simple oxides on GaN. A change of insulator within one group's values was 0.63 eV off, against 1.03 eV for predicting no change, but among the metal oxides alone it was hardly better than predicting no change. Barriers for electrons failed the same check (1.6 eV off, no better than no change), and oxynitrides, the interface's own dipole and the other properties are unchecked.", "properties": {"barrier for holes": {"bar": "missed, with an error in a change of 0.63 eV, where 0.5 was allowed and predicting no change gives 1.03", "least_change_taken_as_resolved": "0.65 eV"}}, "failed": {"barrier for electrons": "an error in a change of 1.63 eV, against a bar of 0.50 and 1.60 for predicting no change"}}, "known_limit": "Against 12 measured cases on GaN and SiC, ten of this method's conduction edges were within about 0.8 eV, as often high as low. MgO's was about 3 eV too low, and that of an oxide of Al and Ti 1.5 eV too high. So a change in the barrier for electrons between insulators was no better than predicting none.", "caveats": ["By our own rule, a cell is partly crystallised if its cations' strongest Bragg peak is over half a perfect crystal's. Glassy ones have 0.15 to 0.4 of it, and some lie between.", "The hybrid's gaps of these glasses can miss those of real films by about 2 eV either way. Silica's is 9.9 eV against a measured 8.9 (Afanas'ev and Stesmans, 2000), and MgO's barriers on GaN are 2.3 eV for holes and 0.1 for electrons, against a measured 1.2 and 2.8 (Supardan and colleagues, 2019)."], "against_photoemission": "This very pair wasn't compared. In the check's Al₂O₃ on 4H-SiC, the insulator's conduction edge over the channel's valence edge is 0.82 eV below one group's measured value, and the barrier for holes is 0.71 eV above one group's measured value. Nitrogen moves the valence edge, and this design may miss by another amount.", "quench_ps": 13.8, "partly_crystallised": false, "strongest_bragg_peak_of_the_cations": 0.265, "barriers_ev": {"electrons": 0.884, "holes": 1.088}, "r2scan_gap_at_one_k_point_ev": 2.492, "largest_force_left_ev_angstrom": 0.092, "structure_from_learned_potential": {"lattice_angstrom": [[9.228, 5.328, 0.0], [-9.228, 5.328, 0.0], [0.0, 0.0, 44.874]], "sites_fractional": [["Si", 0.0006, 0.4984, 0.6111], ["Si", 0.1664, 0.8305, 0.6097], ["Si", 0.0016, 0.9991, 0.6102], ["Si", 0.1688, 0.3324, 0.6129], ["Si", 0.3347, 0.6691, 0.609], ["Si", 0.3333, 0.1638, 0.6098], ["Si", 0.4987, 0.5, 0.6128], ["Si", 0.6665, 0.8301, 0.612], ["Si", 0.5031, 0.9984, 0.6106], ["Si", 0.6698, 0.329, 0.6119], ["Si", 0.8373, 0.6677, 0.6119], ["Si", 0.8344, 0.1651, 0.609], ["C", 0.1661, 0.6651, 0.5962], ["C", 0.3342, 0.9971, 0.5966], ["C", 0.1689, 0.1677, 0.5968], ["C", 0.3336, 0.4997, 0.5974], ["C", 0.5024, 0.8324, 0.5963], ["C", 0.5028, 0.3334, 0.5987], ["C", 0.6681, 0.6644, 0.5982], ["C", 0.8326, 0.9974, 0.5967], ["C", 0.6678, 0.1655, 0.5961], ["C", 0.833, 0.4986, 0.5979], ["C", 0.0013, 0.8317, 0.5963], ["C", 0.002, 0.3323, 0.597], ["Si", 0.1662, 0.6662, 0.5542], ["Si", 0.3332, 0.9993, 0.5545], ["Si", 0.167, 0.1673, 0.5547], ["Si", 0.3332, 0.4996, 0.5549], ["Si", 0.5008, 0.8333, 0.5545], ["Si", 0.5009, 0.3339, 0.5553], ["Si", 0.6669, 0.6663, 0.5553], ["Si", 0.8328, 0.9993, 0.5546], ["Si", 0.6667, 0.1666, 0.5543], ["Si", 0.8329, 0.4997, 0.5551], ["Si", 0.0001, 0.8329, 0.5544], ["Si", 0.0007, 0.3333, 0.5548], ["C", 0.1667, 0.5, 0.5407], ["C", 0.3333, 0.8333, 0.5407], ["C", 0.1667, 1.0, 0.5407], ["C", 0.3333, 0.3333, 0.5407], ["C", 0.5, 0.6667, 0.5407], ["C", 0.5, 0.1667, 0.5407], ["C", 0.6667, 0.5, 0.5407], ["C", 0.8333, 0.8333, 0.5407], ["C", 0.6667, 1.0, 0.5407], ["C", 0.8333, 0.3333, 0.5407], ["C", 0.0, 0.6667, 0.5407], ["C", 0.0, 0.1667, 0.5407], ["Si", 0.1667, 0.5, 0.4985], ["Si", 0.3333, 0.8333, 0.4985], ["Si", 0.1667, 1.0, 0.4985], ["Si", 0.3333, 0.3333, 0.4985], ["Si", 0.5, 0.6667, 0.4985], ["Si", 0.5, 0.1667, 0.4985], ["Si", 0.6667, 0.5, 0.4985], ["Si", 0.8333, 0.8333, 0.4985], ["Si", 0.6667, 1.0, 0.4985], ["Si", 0.8333, 0.3333, 0.4985], ["Si", 0.0, 0.6667, 0.4985], ["Si", 0.0, 0.1667, 0.4985], ["C", 0.1667, 0.6667, 0.4844], ["C", 0.3333, 0.0, 0.4844], ["C", 0.1667, 0.1667, 0.4844], ["C", 0.3333, 0.5, 0.4844], ["C", 0.5, 0.8333, 0.4844], ["C", 0.5, 0.3333, 0.4844], ["C", 0.6667, 0.6667, 0.4844], ["C", 0.8333, 0.0, 0.4844], ["C", 0.6667, 0.1667, 0.4844], ["C", 0.8333, 0.5, 0.4844], ["C", 0.0, 0.8333, 0.4844], ["C", 0.0, 0.3333, 0.4844], ["Si", 0.1667, 0.6667, 0.4423], ["Si", 0.3333, 0.0, 0.4423], ["Si", 0.1667, 0.1667, 0.4423], ["Si", 0.3333, 0.5, 0.4423], ["Si", 0.5, 0.8333, 0.4423], ["Si", 0.5, 0.3333, 0.4423], ["Si", 0.6667, 0.6667, 0.4423], ["Si", 0.8333, 0.0, 0.4423], ["Si", 0.6667, 0.1667, 0.4423], ["Si", 0.8333, 0.5, 0.4423], ["Si", 0.0, 0.8333, 0.4423], ["Si", 0.0, 0.3333, 0.4423], ["C", 1.0, 0.5, 0.4285], ["C", 0.1667, 0.8333, 0.4285], ["C", 0.0, 0.0, 0.4285], ["C", 0.1667, 0.3333, 0.4285], ["C", 0.3333, 0.6667, 0.4285], ["C", 0.3333, 0.1667, 0.4285], ["C", 0.5, 0.5, 0.4285], ["C", 0.6667, 0.8333, 0.4285], ["C", 0.5, 1.0, 0.4285], ["C", 0.6667, 0.3333, 0.4285], ["C", 0.8333, 0.6667, 0.4285], ["C", 0.8333, 0.1667, 0.4285], ["Si", 1.0, 0.5, 0.3863], ["Si", 0.1667, 0.8333, 0.3863], ["Si", 0.0, 0.0, 0.3863], ["Si", 0.1667, 0.3333, 0.3863], ["Si", 0.3333, 0.6667, 0.3863], ["Si", 0.3333, 0.1667, 0.3863], ["Si", 0.5, 0.5, 0.3863], ["Si", 0.6667, 0.8333, 0.3863], ["Si", 0.5, 1.0, 0.3863], ["Si", 0.6667, 0.3333, 0.3863], ["Si", 0.8333, 0.6667, 0.3863], ["Si", 0.8333, 0.1667, 0.3863], ["C", 0.1667, 0.6667, 0.3722], ["C", 0.3333, 0.0, 0.3722], ["C", 0.1667, 0.1667, 0.3722], ["C", 0.3333, 0.5, 0.3722], ["C", 0.5, 0.8333, 0.3722], ["C", 0.5, 0.3333, 0.3722], ["C", 0.6667, 0.6667, 0.3722], ["C", 0.8333, 0.0, 0.3722], ["C", 0.6667, 0.1667, 0.3722], ["C", 0.8333, 0.5, 0.3722], ["C", 0.0, 0.8333, 0.3722], ["C", 0.0, 0.3333, 0.3722], ["H", 0.1667, 0.6667, 0.3484], ["H", 0.3333, 0.0, 0.3484], ["H", 0.1667, 0.1667, 0.3484], ["H", 0.3333, 0.5, 0.3484], ["H", 0.5, 0.8333, 0.3484], ["H", 0.5, 0.3333, 0.3484], ["H", 0.6667, 0.6667, 0.3484], ["H", 0.8333, 0.0, 0.3484], ["H", 0.6667, 0.1667, 0.3484], ["H", 0.8333, 0.5, 0.3484], ["H", 0.0, 0.8333, 0.3484], ["H", 0.0, 0.3333, 0.3484], ["Si", 0.0074, 0.5065, 0.9995], ["Si", 0.1743, 0.8398, 0.0015], ["Si", 0.0061, 0.0084, 0.0016], ["Si", 0.1723, 0.3355, 0.0028], ["Si", 0.3376, 0.668, 0.9986], ["Si", 0.3354, 0.1667, 0.0021], ["Si", 0.5001, 0.4993, 0.9973], ["Si", 0.6687, 0.8378, 0.9985], ["Si", 0.5116, 0.0123, 0.9984], ["Si", 0.6693, 0.3409, 0.998], ["Si", 0.839, 0.6765, 0.9999], ["Si", 0.8401, 0.175, 0.0007], ["C", 0.1723, 0.6717, 0.0135], ["C", 0.3406, 0.0031, 0.0147], ["C", 0.1711, 0.1695, 0.016], ["C", 0.3387, 0.5044, 0.0144], ["C", 0.5027, 0.8388, 0.0125], ["C", 0.5031, 0.3359, 0.0134], ["C", 0.6685, 0.669, 0.0126], ["C", 0.8364, 0.0045, 0.0137], ["C", 0.6737, 0.1766, 0.0138], ["C", 0.8376, 0.5062, 0.0122], ["C", 0.0056, 0.8392, 0.0144], ["C", 0.0059, 0.3399, 0.0144], ["Si", 0.1679, 0.6673, 0.056], ["Si", 0.3351, 0.0002, 0.0565], ["Si", 0.1674, 0.167, 0.0572], ["Si", 0.3351, 0.5013, 0.0561], ["Si", 0.5002, 0.8342, 0.0552], ["Si", 0.5009, 0.3342, 0.0557], ["Si", 0.6664, 0.6666, 0.0553], ["Si", 0.8333, 0.0005, 0.056], ["Si", 0.6674, 0.1684, 0.0558], ["Si", 0.8337, 0.5007, 0.0554], ["Si", 0.0007, 0.834, 0.0565], ["Si", 0.0007, 0.3347, 0.0564], ["C", 0.1667, 0.5, 0.07], ["C", 0.3333, 0.8333, 0.07], ["C", 0.1667, 1.0, 0.07], ["C", 0.3333, 0.3333, 0.07], ["C", 0.5, 0.6667, 0.07], ["C", 0.5, 0.1667, 0.07], ["C", 0.6667, 0.5, 0.07], ["C", 0.8333, 0.8333, 0.07], ["C", 0.6667, 1.0, 0.07], ["C", 0.8333, 0.3333, 0.07], ["C", 0.0, 0.6667, 0.07], ["C", 0.0, 0.1667, 0.07], ["Si", 0.1667, 0.5, 0.1122], ["Si", 0.3333, 0.8333, 0.1122], ["Si", 0.1667, 1.0, 0.1122], ["Si", 0.3333, 0.3333, 0.1122], ["Si", 0.5, 0.6667, 0.1122], ["Si", 0.5, 0.1667, 0.1122], ["Si", 0.6667, 0.5, 0.1122], ["Si", 0.8333, 0.8333, 0.1122], ["Si", 0.6667, 1.0, 0.1122], ["Si", 0.8333, 0.3333, 0.1122], ["Si", 0.0, 0.6667, 0.1122], ["Si", 0.0, 0.1667, 0.1122], ["C", 0.1667, 0.6667, 0.1263], ["C", 0.3333, 0.0, 0.1263], ["C", 0.1667, 0.1667, 0.1263], ["C", 0.3333, 0.5, 0.1263], ["C", 0.5, 0.8333, 0.1263], ["C", 0.5, 0.3333, 0.1263], ["C", 0.6667, 0.6667, 0.1263], ["C", 0.8333, 0.0, 0.1263], ["C", 0.6667, 0.1667, 0.1263], ["C", 0.8333, 0.5, 0.1263], ["C", 0.0, 0.8333, 0.1263], ["C", 0.0, 0.3333, 0.1263], ["Si", 0.1667, 0.6667, 0.1683], ["Si", 0.3333, 0.0, 0.1683], ["Si", 0.1667, 0.1667, 0.1683], ["Si", 0.3333, 0.5, 0.1683], ["Si", 0.5, 0.8333, 0.1683], ["Si", 0.5, 0.3333, 0.1683], ["Si", 0.6667, 0.6667, 0.1683], ["Si", 0.8333, 0.0, 0.1683], ["Si", 0.6667, 0.1667, 0.1683], ["Si", 0.8333, 0.5, 0.1683], ["Si", 0.0, 0.8333, 0.1683], ["Si", 0.0, 0.3333, 0.1683], ["C", 1.0, 0.5, 0.1822], ["C", 0.1667, 0.8333, 0.1822], ["C", 0.0, 0.0, 0.1822], ["C", 0.1667, 0.3333, 0.1822], ["C", 0.3333, 0.6667, 0.1822], ["C", 0.3333, 0.1667, 0.1822], ["C", 0.5, 0.5, 0.1822], ["C", 0.6667, 0.8333, 0.1822], ["C", 0.5, 1.0, 0.1822], ["C", 0.6667, 0.3333, 0.1822], ["C", 0.8333, 0.6667, 0.1822], ["C", 0.8333, 0.1667, 0.1822], ["Si", 1.0, 0.5, 0.2244], ["Si", 0.1667, 0.8333, 0.2244], ["Si", 0.0, 0.0, 0.2244], ["Si", 0.1667, 0.3333, 0.2244], ["Si", 0.3333, 0.6667, 0.2244], ["Si", 0.3333, 0.1667, 0.2244], ["Si", 0.5, 0.5, 0.2244], ["Si", 0.6667, 0.8333, 0.2244], ["Si", 0.5, 1.0, 0.2244], ["Si", 0.6667, 0.3333, 0.2244], ["Si", 0.8333, 0.6667, 0.2244], ["Si", 0.8333, 0.1667, 0.2244], ["C", 0.1667, 0.6667, 0.2385], ["C", 0.3333, 0.0, 0.2385], ["C", 0.1667, 0.1667, 0.2385], ["C", 0.3333, 0.5, 0.2385], ["C", 0.5, 0.8333, 0.2385], ["C", 0.5, 0.3333, 0.2385], ["C", 0.6667, 0.6667, 0.2385], ["C", 0.8333, 0.0, 0.2385], ["C", 0.6667, 0.1667, 0.2385], ["C", 0.8333, 0.5, 0.2385], ["C", 0.0, 0.8333, 0.2385], ["C", 0.0, 0.3333, 0.2385], ["H", 0.1667, 0.6667, 0.2623], ["H", 0.3333, 0.0, 0.2623], ["H", 0.1667, 0.1667, 0.2623], ["H", 0.3333, 0.5, 0.2623], ["H", 0.5, 0.8333, 0.2623], ["H", 0.5, 0.3333, 0.2623], ["H", 0.6667, 0.6667, 0.2623], ["H", 0.8333, 0.0, 0.2623], ["H", 0.6667, 0.1667, 0.2623], ["H", 0.8333, 0.5, 0.2623], ["H", 0.0, 0.8333, 0.2623], ["H", 0.0, 0.3333, 0.2623], ["Al", 0.8469, 0.3344, 0.6683], ["N", 0.4437, 0.6275, 0.7578], ["O", 0.1808, 0.8573, 0.9637], ["O", 0.8312, 0.2501, 0.759], ["Al", 0.6777, 0.9996, 0.667], ["O", 0.0259, 0.0354, 0.8218], ["O", 0.9745, 0.0661, 0.7416], ["O", 0.8423, 0.187, 0.9646], ["O", 0.0827, 0.3406, 0.7928], ["O", 0.0801, 0.8298, 0.8551], ["Ta", 0.7073, 0.1725, 0.9346], ["Al", 0.3459, 0.8448, 0.6699], ["N", 0.213, 0.6121, 0.8971], ["N", 0.1219, 0.011, 0.9135], ["Al", 0.5525, 0.39, 0.9348], ["N", 0.8658, 0.5138, 0.7022], ["Al", 0.9971, 0.4182, 0.7734], ["N", 0.1659, 0.3363, 0.6516], ["Al", 0.4457, 0.2287, 0.7338], ["N", 0.5236, 0.0419, 0.9604], ["O", 0.3319, 0.9907, 0.6882], ["O", 0.7654, 0.7197, 0.8528], ["O", 0.7898, 0.8073, 0.9124], ["Al", 0.6427, 0.7601, 0.7604], ["O", 0.5819, 0.2721, 0.7994], ["Al", 0.8105, 0.6626, 0.9252], ["O", 0.6758, 0.3058, 0.6493], ["O", 0.5228, 0.1107, 0.7462], ["O", 0.1561, 0.6382, 0.6934], ["O", 0.0251, 0.0161, 0.965], ["Al", 0.0896, 0.9964, 0.7275], ["O", 0.2723, 0.0773, 0.7418], ["Al", 0.5187, 0.6621, 0.673], ["O", 0.6666, 0.9317, 0.7416], ["Ta", 0.8438, 0.1167, 0.7271], ["Al", 0.1072, 0.9238, 0.8199], ["O", 0.0659, 0.844, 0.7542], ["O", 0.0113, 0.8466, 0.6932], ["N", 0.3344, 0.3476, 0.7331], ["Al", 0.2607, 0.9295, 0.7621], ["N", 0.9967, 0.7133, 0.9145], ["N", 0.9507, 0.293, 0.6987], ["N", 0.2797, 0.9988, 0.8013], ["Al", 0.3487, 0.9954, 0.9447], ["O", 0.4011, 0.1792, 0.8554], ["O", 0.3284, 0.6789, 0.6465], ["Al", 0.7888, 0.3447, 0.8758], ["O", 0.6527, 0.5335, 0.9072], ["O", 0.3418, 0.8337, 0.7459], ["N", 0.1607, 0.1397, 0.6941], ["Al", 0.5168, 0.9579, 0.7266], ["O", 0.453, 0.8671, 0.8542], ["Al", 0.8463, 0.8407, 0.6703], ["O", 0.3267, 0.6429, 0.9624], ["O", 0.4503, 0.8049, 0.6985], ["Al", 0.1302, 0.4026, 0.8862], ["O", 0.864, 0.7097, 0.963], ["Al", 0.323, 0.6656, 0.7298], ["Ta", 0.0459, 0.559, 0.9213], ["Al", 0.1843, 0.5149, 0.6659], ["O", 0.6264, 0.0447, 0.7978], ["O", 0.7681, 0.9647, 0.8478], ["O", 0.6673, 0.3555, 0.9606], ["O", 0.0208, 0.5185, 0.9632], ["Al", 0.1193, 0.2432, 0.8205], ["O", 0.3176, 0.1407, 0.9656], ["Al", 0.831, 0.8767, 0.8241], ["O", 0.8584, 0.6851, 0.649], ["O", 0.6636, 0.6601, 0.6947], ["N", 0.3067, 0.3113, 0.8015], ["N", 0.4821, 0.4801, 0.9594], ["Al", 0.658, 0.6888, 0.885], ["O", 0.4857, 0.506, 0.6492], ["Al", 0.4879, 0.1534, 0.669], ["O", 0.5279, 0.7356, 0.8995], ["Ta", 0.3275, 0.3329, 0.6898], ["O", 0.6339, 0.2633, 0.9028], ["O", 0.1664, 0.8247, 0.6479], ["N", 0.0047, 0.9973, 0.6476], ["Ta", 0.3968, 0.2001, 0.8138], ["O", 0.8431, 0.0044, 0.6896], ["Al", 0.1442, 0.8756, 0.8919], ["O", 0.6576, 0.0895, 0.6996], ["Al", 0.4484, 0.1432, 0.8898], ["O", 0.3392, 0.5356, 0.692], ["Al", 0.1681, 0.9964, 0.6695], ["N", 0.6925, 0.0327, 0.9106], ["O", 0.6675, 0.8403, 0.963], ["O", 0.7216, 0.82, 0.7941], ["Al", 0.6518, 0.1916, 0.775], ["N", 0.5097, 0.9983, 0.6488], ["Al", 0.0343, 0.8748, 0.9449], ["O", 0.6973, 0.1933, 0.8528], ["O", 0.3349, 0.1519, 0.6467], ["Al", 0.0201, 0.4809, 0.7157], ["Al", 0.9963, 0.6632, 0.6729], ["O", 0.7604, 0.6696, 0.7487], ["O", 0.9347, 0.5398, 0.7753], ["Al", 0.9152, 0.6912, 0.7704], ["Al", 0.0178, 0.1601, 0.6707], ["O", 0.1019, 0.3132, 0.8536], ["Ta", 0.2903, 0.4318, 0.7655], ["N", 0.5021, 0.3081, 0.6944], ["N", 0.2336, 0.3615, 0.9131], ["N", 0.6645, 0.8273, 0.6507], ["Ta", 0.6295, 0.0105, 0.8379], ["N", 0.1498, 0.4978, 0.7453], ["O", 0.9383, 0.76, 0.809], ["N", 0.3423, 0.9425, 0.9036], ["O", 0.8301, 0.1654, 0.647], ["N", 0.927, 0.371, 0.9046], ["Al", 0.3875, 0.7884, 0.8896], ["Al", 0.9012, 0.6713, 0.8457], ["Ta", 0.693, 0.513, 0.7159], ["O", 0.8523, 0.503, 0.8565], ["O", 0.4019, 0.2363, 0.9173], ["O", 0.6147, 0.3817, 0.747], ["Al", 0.3226, 0.4899, 0.9456], ["Al", 0.672, 0.8691, 0.9253], ["O", 0.1802, 0.3258, 0.9667], ["Ta", 0.2063, 0.1919, 0.9337], ["N", 0.0012, 0.5002, 0.6494]]}, "structure_after_r2scan": {"lattice_angstrom": [[9.228, 5.328, 0.0], [-9.228, 5.328, 0.0], [0.0, 0.0, 44.874]], "sites_fractional": [["Si", 0.9975, 0.497, 0.6111], ["Si", 0.1636, 0.8288, 0.6095], ["Si", 0.9986, 0.9974, 0.6101], ["Si", 0.1654, 0.3304, 0.6128], ["Si", 0.3315, 0.667, 0.6088], ["Si", 0.3302, 0.1619, 0.6097], ["Si", 0.4958, 0.4986, 0.6126], ["Si", 0.6633, 0.8282, 0.6117], ["Si", 0.5, 0.9969, 0.6103], ["Si", 0.6667, 0.3275, 0.6117], ["Si", 0.8342, 0.666, 0.6115], ["Si", 0.8313, 0.1634, 0.6088], ["C", 0.1636, 0.6636, 0.5961], ["C", 0.3315, 0.9959, 0.5964], ["C", 0.1663, 0.166, 0.5967], ["C", 0.3309, 0.4983, 0.5972], ["C", 0.4993, 0.8306, 0.5962], ["C", 0.4998, 0.3318, 0.5987], ["C", 0.6655, 0.6629, 0.598], ["C", 0.8301, 0.9961, 0.5966], ["C", 0.6653, 0.1642, 0.5959], ["C", 0.8304, 0.4973, 0.5978], ["C", 0.9988, 0.8303, 0.5962], ["C", 0.9991, 0.3309, 0.597], ["Si", 0.1658, 0.666, 0.5543], ["Si", 0.3327, 0.9989, 0.5544], ["Si", 0.1665, 0.167, 0.5548], ["Si", 0.3326, 0.4993, 0.555], ["Si", 0.5003, 0.833, 0.5544], ["Si", 0.5004, 0.3336, 0.5553], ["Si", 0.6664, 0.666, 0.5553], ["Si", 0.8324, 0.999, 0.5546], ["Si", 0.6663, 0.1663, 0.5543], ["Si", 0.8324, 0.4994, 0.5551], ["Si", 0.9998, 0.8327, 0.5544], ["Si", 0.0003, 0.333, 0.5548], ["C", 0.1667, 0.5, 0.5407], ["C", 0.3333, 0.8333, 0.5407], ["C", 0.1667, 1.0, 0.5407], ["C", 0.3333, 0.3333, 0.5407], ["C", 0.5, 0.6667, 0.5407], ["C", 0.5, 0.1667, 0.5407], ["C", 0.6667, 0.5, 0.5407], ["C", 0.8333, 0.8333, 0.5407], ["C", 0.6667, 1.0, 0.5407], ["C", 0.8333, 0.3333, 0.5407], ["C", 0.0, 0.6667, 0.5407], ["C", 0.0, 0.1667, 0.5407], ["Si", 0.1667, 0.5, 0.4985], ["Si", 0.3333, 0.8333, 0.4985], ["Si", 0.1667, 1.0, 0.4985], ["Si", 0.3333, 0.3333, 0.4985], ["Si", 0.5, 0.6667, 0.4985], ["Si", 0.5, 0.1667, 0.4985], ["Si", 0.6667, 0.5, 0.4985], ["Si", 0.8333, 0.8333, 0.4985], ["Si", 0.6667, 1.0, 0.4985], ["Si", 0.8333, 0.3333, 0.4985], ["Si", 0.0, 0.6667, 0.4985], ["Si", 0.0, 0.1667, 0.4985], ["C", 0.1667, 0.6667, 0.4844], ["C", 0.3333, 0.0, 0.4844], ["C", 0.1667, 0.1667, 0.4844], ["C", 0.3333, 0.5, 0.4844], ["C", 0.5, 0.8333, 0.4844], ["C", 0.5, 0.3333, 0.4844], ["C", 0.6667, 0.6667, 0.4844], ["C", 0.8333, 0.0, 0.4844], ["C", 0.6667, 0.1667, 0.4844], ["C", 0.8333, 0.5, 0.4844], ["C", 0.0, 0.8333, 0.4844], ["C", 0.0, 0.3333, 0.4844], ["Si", 0.1667, 0.6667, 0.4423], ["Si", 0.3333, 0.0, 0.4423], ["Si", 0.1667, 0.1667, 0.4423], ["Si", 0.3333, 0.5, 0.4423], ["Si", 0.5, 0.8333, 0.4423], ["Si", 0.5, 0.3333, 0.4423], ["Si", 0.6667, 0.6667, 0.4423], ["Si", 0.8333, 0.0, 0.4423], ["Si", 0.6667, 0.1667, 0.4423], ["Si", 0.8333, 0.5, 0.4423], ["Si", 0.0, 0.8333, 0.4423], ["Si", 0.0, 0.3333, 0.4423], ["C", 1.0, 0.5, 0.4285], ["C", 0.1667, 0.8333, 0.4285], ["C", 0.0, 0.0, 0.4285], ["C", 0.1667, 0.3333, 0.4285], ["C", 0.3333, 0.6667, 0.4285], ["C", 0.3333, 0.1667, 0.4285], ["C", 0.5, 0.5, 0.4285], ["C", 0.6667, 0.8333, 0.4285], ["C", 0.5, 1.0, 0.4285], ["C", 0.6667, 0.3333, 0.4285], ["C", 0.8333, 0.6667, 0.4285], ["C", 0.8333, 0.1667, 0.4285], ["Si", 1.0, 0.5, 0.3863], ["Si", 0.1667, 0.8333, 0.3863], ["Si", 0.0, 0.0, 0.3863], ["Si", 0.1667, 0.3333, 0.3863], ["Si", 0.3333, 0.6667, 0.3863], ["Si", 0.3333, 0.1667, 0.3863], ["Si", 0.5, 0.5, 0.3863], ["Si", 0.6667, 0.8333, 0.3863], ["Si", 0.5, 1.0, 0.3863], ["Si", 0.6667, 0.3333, 0.3863], ["Si", 0.8333, 0.6667, 0.3863], ["Si", 0.8333, 0.1667, 0.3863], ["C", 0.1667, 0.6667, 0.3722], ["C", 0.3333, 0.0, 0.3722], ["C", 0.1667, 0.1667, 0.3722], ["C", 0.3333, 0.5, 0.3722], ["C", 0.5, 0.8333, 0.3722], ["C", 0.5, 0.3333, 0.3722], ["C", 0.6667, 0.6667, 0.3722], ["C", 0.8333, 0.0, 0.3722], ["C", 0.6667, 0.1667, 0.3722], ["C", 0.8333, 0.5, 0.3722], ["C", 0.0, 0.8333, 0.3722], ["C", 0.0, 0.3333, 0.3722], ["H", 0.1667, 0.6667, 0.3484], ["H", 0.3333, 0.0, 0.3484], ["H", 0.1667, 0.1667, 0.3484], ["H", 0.3333, 0.5, 0.3484], ["H", 0.5, 0.8333, 0.3484], ["H", 0.5, 0.3333, 0.3484], ["H", 0.6667, 0.6667, 0.3484], ["H", 0.8333, 0.0, 0.3484], ["H", 0.6667, 0.1667, 0.3484], ["H", 0.8333, 0.5, 0.3484], ["H", 0.0, 0.8333, 0.3484], ["H", 0.0, 0.3333, 0.3484], ["Si", 0.0035, 0.5036, 0.9994], ["Si", 0.1702, 0.837, 0.0016], ["Si", 0.0024, 0.006, 0.0015], ["Si", 0.1684, 0.3328, 0.0026], ["Si", 0.3332, 0.6646, 0.9987], ["Si", 0.3318, 0.1646, 0.0021], ["Si", 0.4969, 0.4972, 0.9974], ["Si", 0.6659, 0.8352, 0.9987], ["Si", 0.5056, 0.0076, 0.999], ["Si", 0.6661, 0.3386, 0.9984], ["Si", 0.8362, 0.6737, 0.0], ["Si", 0.8359, 0.1723, 0.0006], ["C", 0.1689, 0.6694, 0.0135], ["C", 0.3365, 0.0009, 0.0148], ["C", 0.1678, 0.1674, 0.0159], ["C", 0.3354, 0.5017, 0.0144], ["C", 0.4995, 0.8354, 0.0125], ["C", 0.4998, 0.3337, 0.0135], ["C", 0.6661, 0.667, 0.0125], ["C", 0.8334, 0.0026, 0.0135], ["C", 0.6698, 0.1734, 0.0138], ["C", 0.8349, 0.5041, 0.0124], ["C", 0.0024, 0.8371, 0.0143], ["C", 0.0023, 0.3371, 0.0142], ["Si", 0.1674, 0.667, 0.0559], ["Si", 0.3343, 0.9999, 0.0565], ["Si", 0.1669, 0.1667, 0.0571], ["Si", 0.3345, 0.5007, 0.056], ["Si", 0.4995, 0.8334, 0.0552], ["Si", 0.5002, 0.3336, 0.0558], ["Si", 0.6659, 0.6662, 0.0553], ["Si", 0.8329, 0.0002, 0.0559], ["Si", 0.6668, 0.1679, 0.0558], ["Si", 0.8332, 0.5003, 0.0554], ["Si", 0.0002, 0.8338, 0.0564], ["Si", 0.0002, 0.3342, 0.0562], ["C", 0.1667, 0.5, 0.07], ["C", 0.3333, 0.8333, 0.07], ["C", 0.1667, 1.0, 0.07], ["C", 0.3333, 0.3333, 0.07], ["C", 0.5, 0.6667, 0.07], ["C", 0.5, 0.1667, 0.07], ["C", 0.6667, 0.5, 0.07], ["C", 0.8333, 0.8333, 0.07], ["C", 0.6667, 1.0, 0.07], ["C", 0.8333, 0.3333, 0.07], ["C", 0.0, 0.6667, 0.07], ["C", 0.0, 0.1667, 0.07], ["Si", 0.1667, 0.5, 0.1122], ["Si", 0.3333, 0.8333, 0.1122], ["Si", 0.1667, 1.0, 0.1122], ["Si", 0.3333, 0.3333, 0.1122], ["Si", 0.5, 0.6667, 0.1122], ["Si", 0.5, 0.1667, 0.1122], ["Si", 0.6667, 0.5, 0.1122], ["Si", 0.8333, 0.8333, 0.1122], ["Si", 0.6667, 1.0, 0.1122], ["Si", 0.8333, 0.3333, 0.1122], ["Si", 0.0, 0.6667, 0.1122], ["Si", 0.0, 0.1667, 0.1122], ["C", 0.1667, 0.6667, 0.1263], ["C", 0.3333, 0.0, 0.1263], ["C", 0.1667, 0.1667, 0.1263], ["C", 0.3333, 0.5, 0.1263], ["C", 0.5, 0.8333, 0.1263], ["C", 0.5, 0.3333, 0.1263], ["C", 0.6667, 0.6667, 0.1263], ["C", 0.8333, 0.0, 0.1263], ["C", 0.6667, 0.1667, 0.1263], ["C", 0.8333, 0.5, 0.1263], ["C", 0.0, 0.8333, 0.1263], ["C", 0.0, 0.3333, 0.1263], ["Si", 0.1667, 0.6667, 0.1683], ["Si", 0.3333, 0.0, 0.1683], ["Si", 0.1667, 0.1667, 0.1683], ["Si", 0.3333, 0.5, 0.1683], ["Si", 0.5, 0.8333, 0.1683], ["Si", 0.5, 0.3333, 0.1683], ["Si", 0.6667, 0.6667, 0.1683], ["Si", 0.8333, 0.0, 0.1683], ["Si", 0.6667, 0.1667, 0.1683], ["Si", 0.8333, 0.5, 0.1683], ["Si", 0.0, 0.8333, 0.1683], ["Si", 0.0, 0.3333, 0.1683], ["C", 1.0, 0.5, 0.1822], ["C", 0.1667, 0.8333, 0.1822], ["C", 0.0, 0.0, 0.1822], ["C", 0.1667, 0.3333, 0.1822], ["C", 0.3333, 0.6667, 0.1822], ["C", 0.3333, 0.1667, 0.1822], ["C", 0.5, 0.5, 0.1822], ["C", 0.6667, 0.8333, 0.1822], ["C", 0.5, 1.0, 0.1822], ["C", 0.6667, 0.3333, 0.1822], ["C", 0.8333, 0.6667, 0.1822], ["C", 0.8333, 0.1667, 0.1822], ["Si", 1.0, 0.5, 0.2244], ["Si", 0.1667, 0.8333, 0.2244], ["Si", 0.0, 0.0, 0.2244], ["Si", 0.1667, 0.3333, 0.2244], ["Si", 0.3333, 0.6667, 0.2244], ["Si", 0.3333, 0.1667, 0.2244], ["Si", 0.5, 0.5, 0.2244], ["Si", 0.6667, 0.8333, 0.2244], ["Si", 0.5, 1.0, 0.2244], ["Si", 0.6667, 0.3333, 0.2244], ["Si", 0.8333, 0.6667, 0.2244], ["Si", 0.8333, 0.1667, 0.2244], ["C", 0.1667, 0.6667, 0.2385], ["C", 0.3333, 0.0, 0.2385], ["C", 0.1667, 0.1667, 0.2385], ["C", 0.3333, 0.5, 0.2385], ["C", 0.5, 0.8333, 0.2385], ["C", 0.5, 0.3333, 0.2385], ["C", 0.6667, 0.6667, 0.2385], ["C", 0.8333, 0.0, 0.2385], ["C", 0.6667, 0.1667, 0.2385], ["C", 0.8333, 0.5, 0.2385], ["C", 0.0, 0.8333, 0.2385], ["C", 0.0, 0.3333, 0.2385], ["H", 0.1667, 0.6667, 0.2623], ["H", 0.3333, 0.0, 0.2623], ["H", 0.1667, 0.1667, 0.2623], ["H", 0.3333, 0.5, 0.2623], ["H", 0.5, 0.8333, 0.2623], ["H", 0.5, 0.3333, 0.2623], ["H", 0.6667, 0.6667, 0.2623], ["H", 0.8333, 0.0, 0.2623], ["H", 0.6667, 0.1667, 0.2623], ["H", 0.8333, 0.5, 0.2623], ["H", 0.0, 0.8333, 0.2623], ["H", 0.0, 0.3333, 0.2623], ["Al", 0.8421, 0.3318, 0.6679], ["N", 0.435, 0.6238, 0.7568], ["O", 0.1749, 0.8543, 0.9638], ["O", 0.823, 0.2467, 0.7585], ["Al", 0.6728, 0.9966, 0.6667], ["O", 0.02, 0.0312, 0.8212], ["O", 0.9667, 0.0617, 0.7412], ["O", 0.8342, 0.1837, 0.9643], ["O", 0.0736, 0.3334, 0.7927], ["O", 0.0727, 0.8255, 0.855], ["Ta", 0.6885, 0.1569, 0.9361], ["Al", 0.3416, 0.8428, 0.6693], ["N", 0.2189, 0.6148, 0.8971], ["N", 0.1219, 0.0073, 0.914], ["Al", 0.5489, 0.3875, 0.9356], ["N", 0.8593, 0.512, 0.7019], ["Al", 0.9901, 0.4125, 0.7734], ["N", 0.1599, 0.3333, 0.6515], ["Al", 0.4388, 0.2261, 0.7338], ["N", 0.5112, 0.033, 0.9608], ["O", 0.3266, 0.9867, 0.688], ["O", 0.7593, 0.7195, 0.8528], ["O", 0.7896, 0.8015, 0.9126], ["Al", 0.6332, 0.7555, 0.7605], ["O", 0.5722, 0.2675, 0.7985], ["Al", 0.8102, 0.6556, 0.9252], ["O", 0.672, 0.3037, 0.649], ["O", 0.5144, 0.1053, 0.7457], ["O", 0.1508, 0.6328, 0.6942], ["O", 0.0189, 0.0125, 0.9648], ["Al", 0.0839, 0.9942, 0.7273], ["O", 0.2657, 0.0744, 0.7418], ["Al", 0.5125, 0.6597, 0.6728], ["O", 0.6579, 0.9267, 0.7412], ["Ta", 0.8352, 0.1116, 0.727], ["Al", 0.0999, 0.9186, 0.8196], ["O", 0.0584, 0.8405, 0.7539], ["O", 0.006, 0.8423, 0.6928], ["N", 0.3339, 0.3474, 0.7326], ["Al", 0.2536, 0.9259, 0.7618], ["N", 0.9968, 0.7105, 0.9142], ["N", 0.9417, 0.289, 0.6986], ["N", 0.2733, 0.9947, 0.8012], ["Al", 0.3386, 0.9926, 0.9444], ["O", 0.3941, 0.1774, 0.8556], ["O", 0.3231, 0.6757, 0.6464], ["Al", 0.7871, 0.343, 0.8761], ["O", 0.6503, 0.5283, 0.9075], ["O", 0.3321, 0.8285, 0.745], ["N", 0.1544, 0.1364, 0.6939], ["Al", 0.5078, 0.9522, 0.7262], ["O", 0.452, 0.8642, 0.8541], ["Al", 0.8408, 0.8375, 0.6699], ["O", 0.3193, 0.6381, 0.9624], ["O", 0.4441, 0.8006, 0.6978], ["Al", 0.1293, 0.404, 0.8855], ["O", 0.861, 0.705, 0.9629], ["Al", 0.3112, 0.6595, 0.7286], ["Ta", 0.0521, 0.5609, 0.9214], ["Al", 0.178, 0.5112, 0.6661], ["O", 0.6202, 0.0429, 0.7975], ["O", 0.769, 0.9712, 0.8468], ["O", 0.6617, 0.3504, 0.9609], ["O", 0.0116, 0.5118, 0.9631], ["Al", 0.1131, 0.2382, 0.8201], ["O", 0.3137, 0.138, 0.9655], ["Al", 0.8242, 0.8749, 0.8238], ["O", 0.8536, 0.6825, 0.6487], ["O", 0.6566, 0.6561, 0.6945], ["N", 0.2991, 0.3055, 0.8009], ["N", 0.4771, 0.4771, 0.9594], ["Al", 0.6556, 0.6832, 0.8855], ["O", 0.4813, 0.5054, 0.6489], ["Al", 0.4825, 0.1496, 0.6689], ["O", 0.5285, 0.7324, 0.8996], ["Ta", 0.3224, 0.3299, 0.6896], ["O", 0.6337, 0.2584, 0.9037], ["O", 0.1626, 0.8223, 0.6478], ["N", 0.9998, 0.9943, 0.6476], ["Ta", 0.3896, 0.195, 0.8139], ["O", 0.8367, 0.0016, 0.6893], ["Al", 0.1418, 0.8724, 0.8916], ["O", 0.6496, 0.0837, 0.6994], ["Al", 0.4466, 0.1422, 0.8897], ["O", 0.3322, 0.5318, 0.6918], ["Al", 0.163, 0.9933, 0.6693], ["N", 0.6858, 0.0258, 0.9108], ["O", 0.6634, 0.8369, 0.963], ["O", 0.7113, 0.8157, 0.7943], ["Al", 0.6432, 0.1873, 0.7744], ["N", 0.5051, 0.9962, 0.6485], ["Al", 0.0283, 0.8712, 0.9452], ["O", 0.6896, 0.1919, 0.8531], ["O", 0.3293, 0.1469, 0.6464], ["Al", 0.01, 0.4751, 0.7159], ["Al", 0.9904, 0.6614, 0.6729], ["O", 0.7526, 0.6658, 0.7489], ["O", 0.9303, 0.5367, 0.7743], ["Al", 0.9084, 0.6873, 0.7702], ["Al", 0.0118, 0.1566, 0.6706], ["O", 0.1051, 0.315, 0.8529], ["Ta", 0.2836, 0.4291, 0.7651], ["N", 0.4958, 0.3037, 0.694], ["N", 0.2289, 0.3582, 0.9129], ["N", 0.6598, 0.8246, 0.6505], ["Ta", 0.6259, 0.0104, 0.8377], ["N", 0.1418, 0.4899, 0.745], ["O", 0.93, 0.7549, 0.8087], ["N", 0.341, 0.9423, 0.9033], ["O", 0.8253, 0.1621, 0.6467], ["N", 0.9386, 0.3811, 0.9019], ["Al", 0.3902, 0.7899, 0.8898], ["Al", 0.8929, 0.6682, 0.8455], ["Ta", 0.687, 0.5105, 0.716], ["O", 0.8371, 0.4978, 0.856], ["O", 0.4007, 0.2359, 0.9172], ["O", 0.6095, 0.3774, 0.7466], ["Al", 0.3183, 0.4869, 0.9455], ["Al", 0.6722, 0.8644, 0.9255], ["O", 0.1762, 0.3228, 0.9664], ["Ta", 0.2035, 0.1899, 0.9333], ["N", 0.9972, 0.4986, 0.6495]]}, "definitions": "The barrier for holes is the channel's valence edge less the insulator's, and that for electrons is the insulator's conduction edge less the channel's. By our own rule, the glass's valence edge passes over one filled level for every 20 anions, which in oxides usually puts it 0.2 to 0.7 eV under the highest, and with nitrogen can put it further. Its conduction edge passes over up to as many empty levels that are spread over fewer than ten atoms.", "run_times": ["r²SCAN and HSE06 on the channel's crystal (8 atoms): 8 s on 16 vCPUs (Intel Xeon).", "melt, quench and vibrations of the glass with PET-MAD, 6 runs (124 atoms): 1,447 to 2,969 s each on 4 vCPUs (AMD EPYC, Intel Xeon).", "r²SCAN relaxation of the glass in the DFT code, 6 runs (124 atoms): 141 to 266 s each on 16 vCPUs (AMD EPYC, Intel Xeon).", "levels of the glass in the DFT code, once with HSE06 and twice with dielectric-dependent PBE0, 6 runs (124 atoms): 169 to 271 s each on 16 vCPUs (AMD EPYC).", "melt and quench of the insulator on the channel with PET-MAD, 10 runs (290 atoms): 763 to 2,553 s each on 16 vCPUs (AMD EPYC, Intel Xeon).", "r²SCAN relaxation of the stack in the DFT code, 10 runs (386 atoms): 167 to 504 s each on 16 vCPUs (AMD EPYC, Intel Xeon)."]}